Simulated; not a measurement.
{"series": "infrared bands: on bare monoclinic HfO₂(-111): a precursor of Mo dissociates at its bond to Cl", "what_changes": "the rest of the precursor", "about": "These values are gathered from the members' own records, and the series may have further members that aren't given here. A pair of members is compared in the methods that have both. The methods disagree on it if two put it in opposite orders, each by more than any stated margin, and it's otherwise too close to tell if one is within that margin. Signs are counted likewise. A percentage is null where the mean size is within the margin. Agreement between methods doesn't show that they're right.", "quantities": [{"quantity": "the harmonic wavenumber of the highest heavy-atom stretch of O on A and M, after the step, in cm⁻¹", "methods_and_checks": ["Plane-wave PAW DFT on slabs in VASP 6.6.1, with each method's force constants at its own minimum, for the atoms around the named group alone. In the quantity's name, M stands for an added group's central atom, A for one of the face's own atoms other than C, N, O or a chalcogen, and Hal for a halogen. A mean is over r²SCAN+rVV10's modes of that motion, by our code's assignment, whatever their phase or intensity, so neither it nor a highest mode need be where a member's band peaks. The other methods' modes are matched to those. Anharmonicity, which these values lack, lowers a stretch of H by about 4%, or more if it's hydrogen-bonded. Against 27 measured bands of groups on oxides and nitrides, mostly as powders or films, r²SCAN+rVV10's wavenumbers (with anharmonicity for stretches of H, and otherwise harmonic) are a median 1.5% off, or 27 cm⁻¹, with 11 too high. 25 are within 6%, and the worst is 9% off. Of 24 differences of 20 cm⁻¹ or more between like bands, 19 have the right sign, and their median error is 60%. 2 more measured bands couldn't be matched with a calculated one. 1 hadn't finished, and couldn't turn the verdict. That missed our marks, which were a median of 2.5%, nine in ten within 6%, four signs in five, and differences to 50%."], "members": [{"member": "MoCl₅", "note": "Here it's the highest heavy-atom stretch of O on Hf and Mo.", "r²SCAN+rVV10": 834.0, "rev-vdW-DF2": 796.0, "PBEsol": 817.0}, {"member": "MoO₂Cl₂", "note": "Here it's the highest heavy-atom stretch of O on Hf and Mo.", "r²SCAN+rVV10": 931.0, "rev-vdW-DF2": 904.0, "PBEsol": 915.0}], "agreement": {"margin": 10.0, "all methods": {"on_each_member's_sign": {"agree": 2, "disagree": 0}, "on_each_pair's_order": {"agree": 1, "disagree": 0}}, "rev-vdW-DF2 against r²SCAN+rVV10": {"on_each_member's_sign": {"agree": 2, "disagree": 0}, "on_each_pair's_order": {"agree": 1, "disagree": 0}, "mean_difference": -32.5, "mean_absolute_difference_as_percent_of_the_mean_size": 3.7, "mean_absolute_difference_in_changes_between_members_as_percent_of_their_mean_size": 11.3}, "PBEsol against r²SCAN+rVV10": {"on_each_member's_sign": {"agree": 2, "disagree": 0}, "on_each_pair's_order": {"agree": 1, "disagree": 0}, "mean_difference": -16.5, "mean_absolute_difference_as_percent_of_the_mean_size": 1.9, "mean_absolute_difference_in_changes_between_members_as_percent_of_their_mean_size": 1.0}}}]}